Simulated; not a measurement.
{"series": "Films of Ta(110) between two crystals of Ru(0001)", "what_changes": "the film's thickness", "about": "These values are gathered from the members' own records, and the series may have further members that aren't given here. A pair of members is compared in the methods that have both. The methods disagree on it if two put it in opposite orders, each by more than any stated margin, and it's otherwise too close to tell if one is within that margin. Signs are counted likewise. A percentage is null where the mean size is within the margin. Agreement between methods doesn't show that they're right.", "quantities": [{"quantity": "the specific resistance at 300 K, in fΩ m²", "methods_and_checks": ["Landauer transmission at zero bias between perfect leads, by plane-wave DFT, with every method on one structure. The value is 1/G − (1/G₁ + 1/G₂)/2, where G₁ and G₂ are the ballistic conductances of the two leads alone. This method missed its lab check. On sharp joins of 27 pairs of elemental metals, the main method differed from the resistances measured in cold, mostly sputtered multilayers by a factor of 1.8 on average, with 16 too high, and several off by over threefold. A magnet counted by a quarter of the sum of its two spins' resistances. Without the 4 pairs that mix most in those samples the mean factor was 1.6. Where two pairs' measurements differ by over 75%, it ordered them rightly 83% of the time. Through a layer of h-BN it was many orders of magnitude under the one measurement, whose transferred sheet may not have been in clean contact. We found no usable measurement for a conducting liner, a residue or a compound's join."], "members": [{"member": "1 atomic plane of Ta(110)", "note": "11:9:11 cells of Ru:Ta:Ru, with their closest rows 5° apart and strains of up to 0.1%.", "r²SCAN": 0.738, "PBEsol": 0.724, "LAK": 0.767}, {"member": "2 atomic planes of Ta(110)", "note": "11:9:11 cells of Ru:Ta:Ru, with their closest rows 5° apart and strains of up to 0.1%.", "r²SCAN": 1.37, "PBEsol": 1.27, "LAK": 1.5}, {"member": "4 atomic planes of Ta(110)", "note": "11:9:11 cells of Ru:Ta:Ru, with their closest rows 5° apart and strains of up to 0.1%.", "r²SCAN": 1.32, "PBEsol": 1.31, "LAK": 1.37}, {"member": "7 atomic planes of Ta(110)", "note": "11:9:11 cells of Ru:Ta:Ru, with their closest rows 5° apart and strains of up to 0.1%.", "r²SCAN": 1.28, "PBEsol": 1.25, "LAK": 1.35}], "agreement": {"margin": 0.02, "all methods": {"on_each_member's_sign": {"agree": 4, "disagree": 0}, "on_each_pair's_order": {"agree": 3, "disagree": 1, "too_close_to_tell": 2}}, "PBEsol against r²SCAN": {"on_each_member's_sign": {"agree": 4, "disagree": 0}, "on_each_pair's_order": {"agree": 4, "disagree": 1, "too_close_to_tell": 1}, "mean_difference": -0.0385, "mean_absolute_difference_as_percent_of_the_mean_size": 3.3, "mean_absolute_difference_in_changes_between_members_as_percent_of_their_mean_size": 14.8}, "LAK against r²SCAN": {"on_each_member's_sign": {"agree": 4, "disagree": 0}, "on_each_pair's_order": {"agree": 5, "disagree": 0, "too_close_to_tell": 1}, "mean_difference": 0.0698, "mean_absolute_difference_as_percent_of_the_mean_size": 5.9, "mean_absolute_difference_in_changes_between_members_as_percent_of_their_mean_size": 16.7}}}, {"quantity": "the work of adhesion (the least, where several interfaces were parted), in J/m²", "methods_and_checks": ["Plane-wave DFT, at 0 K, with the other methods as single points. Works of adhesion missed our lab check, on 12 similar pairs, nearly all with Cu. Clean cells at 0 K differed from the measurements, most of which were made hot, by 99% of their size on average (10 too high)."], "members": [{"member": "1 atomic plane of Ta(110)", "note": "11:9:11 cells of Ru:Ta:Ru, with their closest rows 5° apart and strains of up to 0.1%.", "r²SCAN": 5.46, "PBEsol": 5.64, "RPBE": 4.69}, {"member": "2 atomic planes of Ta(110)", "note": "11:9:11 cells of Ru:Ta:Ru, with their closest rows 5° apart and strains of up to 0.1%.", "r²SCAN": 5.47, "PBEsol": 5.58, "RPBE": 4.68}, {"member": "4 atomic planes of Ta(110)", "note": "11:9:11 cells of Ru:Ta:Ru, with their closest rows 5° apart and strains of up to 0.1%.", "r²SCAN": 5.37, "PBEsol": 5.5, "RPBE": 4.6}, {"member": "7 atomic planes of Ta(110)", "note": "11:9:11 cells of Ru:Ta:Ru, with their closest rows 5° apart and strains of up to 0.1%.", "r²SCAN": 5.36, "PBEsol": 5.5, "RPBE": 4.59}], "agreement": {"margin": 0.05, "all methods": {"on_each_member's_sign": {"agree": 4, "disagree": 0}, "on_each_pair's_order": {"agree": 4, "disagree": 0, "too_close_to_tell": 2}}, "PBEsol against r²SCAN": {"on_each_member's_sign": {"agree": 4, "disagree": 0}, "on_each_pair's_order": {"agree": 4, "disagree": 0, "too_close_to_tell": 2}, "mean_difference": 0.14, "mean_absolute_difference_as_percent_of_the_mean_size": 2.6, "mean_absolute_difference_in_changes_between_members_as_percent_of_their_mean_size": 52.4}, "RPBE against r²SCAN": {"on_each_member's_sign": {"agree": 4, "disagree": 0}, "on_each_pair's_order": {"agree": 4, "disagree": 0, "too_close_to_tell": 2}, "mean_difference": -0.775, "mean_absolute_difference_as_percent_of_the_mean_size": 14.3, "mean_absolute_difference_in_changes_between_members_as_percent_of_their_mean_size": 14.3}}}]}